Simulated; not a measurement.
{"formula": "La3Rh2", "space_group": "P-3m1", "property": "optical response and colour of a metal", "method": {"name": "r²SCAN", "program": "dft", "known_error": "In our tests on 21 metals, its reflectance near 633 nm missed the measured one by 4 percentage points in the median, but by 19 to 28 in copper, TiN and AuAl₂, and in an earlier test by 38 in VN."}, "notes": ["The spectrum is that of independent particles, without local fields or spin–orbit coupling. The free electrons' damping isn't calculated, but taken as 0.1 eV. The transitions between bands are smeared by 0.1 eV, and their lifetimes, which would smooth peaks and dips, are left out.", "A reflectance is a flat surface's at normal incidence, and the colour is that of its mirror reflection in daylight. They and ε are means over polarisations. The film is free-standing and has that mean ε, and the sunlight is AM1.5G. The sphere is far smaller than the wavelength, and a value for a range is a mean over photon energy. The dip is the lowest clear local minimum from 390 to 750 nm, and its place is only rough.", "r²SCAN misplaces the f levels of La, so the transitions from or to them are unreliable.", "The lowest plasmon is taken as the first energy at which ε₁ rises through zero with an ε₂ under 2, or under 5 if that zero is sharp. The strongest peak of energy loss can lie far higher. Over 8 eV ε₁ often grazes zero, so the plasmon can be many eV wide, and another zero could have counted. Its energy hasn't been tested against measurement."], "values": {"unscreened_plasma_energy_of_free_electrons_eV": 3.61, "least_unscreened_plasma_energy_over_polarisations_eV": 3.21, "polarisation_of_plasmon_and_onset": "across c", "lowest_plasmon_eV": 10.87, "interband_onset_eV": null, "reflectance_percent": {"450 nm": 48, "550 nm": 50, "633 nm": 50, "650 nm": 50}, "permittivity_at_633_nm": {"ε1": 4.1, "ε2": 19}, "dip_in_reflectance": {"wavelength_nm": 460, "reflectance_percent": 48}, "interband_ε2": {"0.5 eV": 45, "0.75 eV": 33, "1 eV": 26, "1.25 eV": 23, "1.5 eV": 19, "2 eV": 19, "3 eV": 16, "5 eV": 7.1}, "colour_CIELAB": {"L*": 76, "a*": 0, "b*": 1, "C*": 1}, "sunlight_absorbed_by_an_opaque_piece_percent": 46, "daylight_through_a_10_nm_film_percent": 25, "width_of_hyperbolic_range_eV": 0.0, "absorption_of_a_small_sphere_in_water_um2_per_um3": {"400 to 700 nm": 14, "700 to 1350 nm": 6.3}, "mean_interband_ε2_from_800_to_2500_nm": 28}, "structure": {"cell": {"a": 4.245, "c": 9.364}, "sites": [["La", "1a", 0, 0, 0], ["La", "2d", "1/3", "2/3", 0.3317], ["Rh", "2d", "1/3", "2/3", 0.8121]], "relaxed_in": "r²SCAN", "starting_structure": "a calculated one from the Alexandria database"}, "ground_state": {"method": "r²SCAN", "program": "dft", "energy_above_hull_meV_per_atom": 40, "magnetic_order": "none"}, "notes_on_the_results": {"notes": ["The free electrons' plasma energy is 3.61 eV (3.8 across c and 3.2 along c). The plasmon is given for light polarised across c, where the crystal conducts best. That polarisation's ε₁ first rises through zero at 1.40 eV, but with an ε₂ of 19 that is too damped to count as a plasmon. The lowest zero that is sharp, or has little loss, is the plasmon at 10.87 eV.", "For light polarised across c, the ε₂ of the transitions between bands is already over 1 at 0.3 eV, the lowest energy that is looked at, so no onset is given. A clear window, in which it stays under 1 just above the plasmon, is looked for only where the plasmon lies under 5 eV.", "At 633 nm, depending on the polarisation, it reflects 51% across c and 48% along c, a contrast of 3 points.", "The absorption of a small sphere of it in water has no strong, clear peak between 0.5 and 5 eV, but rises to 76 μm² per μm³ by 5 eV. The sphere's plasmon needs ε₁ near −3.5 and a small ε₂.", "From 0.57 eV to 1.40 eV, ε₁ is negative for one polarisation and positive for another, and that is the widest of several such stretches. But to count as hyperbolic it has to be larger in size than ε₂ in both, and no such range is 0.05 eV wide. Within that stretch it comes nearest at 0.76 eV, where ε is −17 + 37i across c and 12 + 31i along c.", "The remaining notes are on the crystal's structure and ground state.", "Another structure of this formula, one from the Materials Project in space group R-3, lies 23 meV per atom below the crystal."]}, "run_times": {"this_property": ["r²SCAN single point with independent-particle optics (5 atoms, 500 k-points, 121 bands, k·p interpolation between the k-points): 1.9 min on 4 vCPUs (Intel Xeon)."]}}